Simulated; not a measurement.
{"property": "hyperfine couplings of a paramagnetic defect, as ESR and ENDOR would see them", "host": "β-Ga₂O₃", "formula": "Ga2O3", "defect": "Fe on a site of Ga next to S on a site of O", "symbol": "Fe_Ga–S_O", "charge": -1, "spin_S": "2", "lies_on": "site 1 of O's 3 kinds (3 Ga at a mean 1.91 Å in the crystal) and site 2 of Ga's 2 kinds (6 O at a mean 2.00 Å in the crystal)", "method": "Every coupling is calculated by DFT, and not measured, in the plane-wave PAW program VASP 6.6.1 (a patched build), with the tensors as in Szász, Hornos, Marsman and Gali (Phys. Rev. B 88, 075202). Each is under its method's name: the screened hybrid HSE06; DD-PBE0, an unscreened hybrid with a share of 1/ε∞ = 0.265 of exact exchange (with ε∞ from r²SCAN in our DFT code); the meta-GGA r²SCAN; or the GGA PBEsol. With less exact exchange a trapped carrier tends to spread further. The cell has 170 sites, on r²SCAN's lattice from our DFT code, with one mean-value k-point, a cutoff of 405 eV and the PAW files Fe_pv, Ga_d_GW, O and S_GW. The starting structure and the spin came from an earlier search over sites, shapes and spins, in r²SCAN and HSE06 in our DFT code. HSE06 relaxed it at that spin, aiming at forces under 0.05 eV/Å. Each method was then made self-consistent at that one structure and spin, from HSE06's orbitals. To show the one k-point's error, which is probably smaller in the hybrids, PBEsol was also run on a 2×2×2 Monkhorst–Pack mesh. The contact term includes VASP's perturbative term for the core's polarisation at Fe and O, which VASP finds with a GGA's potential in every method. It leaves out the frozen core's polarisation at Ga and S. No zero-field splitting is given, since this method can't give one for spins on heavier atoms or on separate anions. The calculation is scalar-relativistic, with no spin–orbit coupling, and so has no g shift and no orbital term. It has no vibrations either. Nuclear spins, moments and abundances are from EasySpin's table, after Stone (IAEA INDC(NDS)-0658 and 0650).", "lab_check": "For transition-metal guests' own nuclei, the method missed its check against 28 measured couplings: HSE06's median error in a coupling's size was 39%, with 8 within 30%. DD-PBE0's was 39%, r²SCAN's 51% and PBEsol's 48%. Even the 16 d³ and d⁵ ions of V to Fe, which have little orbital moment, were all too small in size in HSE06, by 30 to 57%. The 5 d⁷ and d⁸ ions of Co, Ni and Cu, whose orbital term is left out, were all too large, by 15 to 216%. For nuclei other than transition-metal guests' own, the method passed its check against 73 measured couplings of 45 centres: HSE06's median error in a coupling's size was 7%, with 65 within 30%. DD-PBE0's was 7%, r²SCAN's 10% and PBEsol's 19%. HSE06's median error in 16 measured quadrupole couplings' sizes was 8%, and 58 of 71 centres had the point group of their source's model. Signs weren't checked, and many of the measured values were read from abstracts or from others' tables. Another 8 measured centres have no finished calculation.", "known_error": "In tests in HSE06 on a few centres, the largest coupling of the atom with the most spin changed by up to 7% in a cell twice as large (5 centres, in SiC, AlN, Si₃N₄ and HfO₂), by up to 3% with a higher cutoff and finer grids (9 centres), and by under 1% when relaxed further (10). In the first two of those tests, weaker couplings changed by up to 11% and 6%. All of those were at the Γ point. For five more centres in smaller cells of InGaZnO₄, In₂O₃ and ZnO, three of them at a mean-value point, the higher cutoff and finer grids changed none by over 4%. In narrower gaps the spin reaches further, and the errors are larger: for Se⁺ in Si, in PBEsol, 512 sites on a mesh changed the nearest Si's coupling by about 20%, and a weaker one by over a factor of two. Each PAW file was tested on a few small radicals or free ions, against all-electron X2C in PySCF in the same functional, with the coupling's operator by our own code. Each isotope below has VASP's error in a for the worst test with s-like spin, and for the worst with pure p or d spin, whose a comes from polarisation alone, where there was such a test. Those errors are percentages of the all-electron HSE06 value, and a positive one lies on the side away from zero. With p or d spin, much of r²SCAN's and PBEsol's difference from HSE06 in a is this error in the core's treatment, so b and the atoms' spins compare the functionals more fairly. The field gradients weren't tested in that way. Quadrupole couplings of B, Zn, Ga, Ge and In may be somewhat off. Searching 61 defects again, with three times the random moves, found a lower state at 7 of their 183 stable charges (4%).", "definitions": "Couplings are for H = S·A·I, with the state's whole spin S, and include the sign of the isotope's magnetic moment. The isotropic part a is the contact term. The axial part b is half of the dipolar principal value of largest size, so an axial tensor has a + 2b along its axis and a − b across it. At g = 2, 28.0 MHz splits a line by 1 mT. Vzz is the electric field gradient's principal value of largest size, and η is |Vxx − Vyy|/|Vzz|. In the methods other than HSE06, b and Vzz are from the principal values whose axes lie nearest to HSE06's. An atom's spin is the net spin, in electrons, of all the space that is nearer to it than to any other atom, so a vacancy's is shared among its neighbours. The parts by angular momentum are those within its PAW sphere, which misses much of a diffuse orbital and can take in some of a neighbour's. Places are in Å from the defect's middle. They and the axes are in the Cartesian frame of the primitive cell below. A small v is a vacancy.", "notes": ["In PBEsol on the mesh a level is partly filled, or a filled one lies above an empty one, so there the state isn't a gapped ground state at this spin.", "Spin lies in the d shell of Fe. Except in high-spin d⁵ and octahedral d³, the missing orbital term can change its couplings by up to a factor of three, or even their sign."], "structure_in_HSE06": {"in_words": "One Fe lies on a 6-fold site of Ga, with 5 O at 1.99 to 2.25 Å and 1 S at 2.31 Å. One S lies 0.47 Å from a 3-fold site of O, with 2 Ga at 2.16 to 2.26 Å and 1 Fe at 2.31 Å. Those two atoms are 2.31 Å apart.", "atoms_as_element_x_y_z_spin": ["Fe -0.43 0.83 0.68 3.67", "S 0.43 -0.83 -0.68 0.04", "O -2.37 0.75 0.22 0.07", "O 0.04 2.41 -0.61 0.05", "O -0.53 2.42 2.06 0.04", "O 1.59 0.79 1.40 0.05", "Ga -0.56 -0.78 -2.59 0.00", "O -0.53 -0.91 2.10 0.03", "Ga -0.42 -2.40 0.72 0.00"]}, "spin_on_all_atoms_by_element": {"HSE06": {"Fe": 3.67, "Ga": 0.03, "O": 0.27, "S": 0.04}, "DD-PBE0": {"Fe": 3.67, "Ga": 0.02, "O": 0.26, "S": 0.04}, "r²SCAN": {"Fe": 3.61, "Ga": 0.02, "O": 0.31, "S": 0.06}, "PBEsol": {"Fe": 3.58, "Ga": -0.01, "O": 0.35, "S": 0.08}, "PBEsol on the mesh": {"Fe": 3.61, "Ga": -0.03, "O": 0.34, "S": 0.08}}, "isotopes": {"⁵⁷Fe": {"I": "1/2", "γ/2π_MHz/T": 1.379, "natural_abundance_percent": 2.119, "tests_on_radicals": {"with pure d spin": {"all_electron_a_in_HSE06_MHz": -40.0, "VASP's_error_percent": {"HSE06": -3, "r²SCAN": 23, "PBEsol": 2}}}}, "³³S": {"I": "3/2", "γ/2π_MHz/T": 3.272, "Q_barn": -0.0678, "natural_abundance_percent": 0.76, "tests_on_radicals": {"with s-like spin": {"all_electron_a_in_HSE06_MHz": 230, "VASP's_error_percent": {"HSE06": 1, "r²SCAN": -3, "PBEsol": 3}}, "with pure p spin": {"all_electron_a_in_HSE06_MHz": 34.3, "VASP's_error_percent": {"HSE06": -1, "r²SCAN": -18, "PBEsol": 18}}, "VASP's_error_in_b_in_HSE06_percent": 0}}, "¹⁷O": {"I": "5/2", "γ/2π_MHz/T": -5.774, "Q_barn": -0.0256, "natural_abundance_percent": 0.038, "tests_on_radicals": {"with s-like spin": {"all_electron_a_in_HSE06_MHz": -275, "VASP's_error_percent": {"HSE06": 3, "r²SCAN": 15, "PBEsol": 6}}, "with pure p spin": {"all_electron_a_in_HSE06_MHz": -58.8, "VASP's_error_percent": {"HSE06": 5, "r²SCAN": 69, "PBEsol": 19}}, "VASP's_error_in_b_in_HSE06_percent": 2}}, "⁶⁹Ga": {"I": "3/2", "γ/2π_MHz/T": 10.248, "Q_barn": 0.171, "natural_abundance_percent": 60.108, "tests_on_radicals": {"with s-like spin": {"all_electron_a_in_HSE06_MHz": 1783, "VASP's_error_percent": {"HSE06": -1, "r²SCAN": -3, "PBEsol": 0}}, "with pure p spin": {"all_electron_a_in_HSE06_MHz": -310, "VASP's_error_percent": {"HSE06": 22, "r²SCAN": 31, "PBEsol": 5}}, "VASP's_error_in_b_in_HSE06_percent": -2}}}, "about_the_shells": "No symmetry was imposed on the runs. The approximate point group has those of the crystal's operations that keep the nearby atoms within 0.07 Å (0.2 Å in a flexible network, if its bonds match), and the main spins and their couplings within 15%, in HSE06 or on a mesh if one was run. Spins and tensors are averaged over it, since the supercell and its k-point often have less symmetry than the defect. Where they split like nuclei by more than that, the group found is too low. A shell is the nuclei of one element that lie about as far from the defect's middle and whose principal values match within about 5% of the largest, by symmetry or by chance. Its values are their mean, and its place, neighbours and axis are those of one of them. Only the defect's own atoms, those with the most spin and the most strongly coupled are given, and none that lies nearly as close to the defect's image in the next cell. The values are for one frozen structure, whose spin can be gathered on fewer atoms than ESR finds. A real centre that hops or tunnels between like distortions shows their average, and one on another of the host's sites may differ.", "approximate_point_group": "C1", "shells": [{"nucleus": "⁵⁷Fe", "count": 1, "role": "the defect's own and the one with the most spin in HSE06", "place_Å": "-0.43 0.83 0.68", "neighbours": "5 O at 1.99 to 2.25 Å and 1 S at 2.31 Å", "spin_on_each_atom": {"HSE06": 3.665, "DD-PBE0": 3.671, "r²SCAN": 3.612, "PBEsol": 3.578, "PBEsol on the mesh": 3.608}, "spin_in_its_sphere_in_HSE06": {"s": 0.015, "p": 0.018, "d": 3.597}, "isotropic_a_MHz": {"HSE06": -20.3, "DD-PBE0": -20.7, "r²SCAN": -16.9, "PBEsol": -17.3, "PBEsol on the mesh": -17.3}, "core's_part_of_a_in_HSE06_MHz": -30.8, "axial_b_MHz": {"HSE06": 5.84, "DD-PBE0": 5.85, "r²SCAN": 5.34, "PBEsol": 4.82, "PBEsol on the mesh": 4.57}, "principal_values_in_HSE06_MHz": [-27.2, -25.2, -8.67], "axis_of_b_in_HSE06": "0.97 0.18 0.16"}, {"nucleus": "³³S", "count": 1, "role": "the defect's own", "place_Å": "0.43 -0.83 -0.68", "from_the_nearest_atom_with_the_most_spin_Å": 2.31, "neighbours": "2 Ga at 2.16 to 2.26 Å and 1 Fe at 2.31 Å", "spin_on_each_atom": {"HSE06": 0.044, "DD-PBE0": 0.043, "r²SCAN": 0.056, "PBEsol": 0.076, "PBEsol on the mesh": 0.08}, "spin_in_its_sphere_in_HSE06": {"s": 0.004, "p": 0.021, "d": 0.001}, "isotropic_a_MHz": {"HSE06": 5.71, "DD-PBE0": 5.7, "r²SCAN": 6.44, "PBEsol": 5.64, "PBEsol on the mesh": 5.46}, "axial_b_MHz": {"HSE06": 1.05, "DD-PBE0": 1.04, "r²SCAN": 1.21, "PBEsol": 1.5, "PBEsol on the mesh": 1.6}, "principal_values_in_HSE06_MHz": [7.82, 4.88, 4.43], "axis_of_b_in_HSE06": "-0.34 0.80 0.49", "quadrupole_coupling_eQVzz/h_MHz": {"HSE06": -11.2, "DD-PBE0": -11.2, "r²SCAN": -10.6, "PBEsol": -9.76, "PBEsol on the mesh": -9.65}, "η_in_HSE06": 0.97}, {"nucleus": "¹⁷O", "count": 1, "place_Å": "0.04 2.41 -0.61", "from_the_nearest_atom_with_the_most_spin_Å": 2.09, "neighbours": "2 Ga at 1.80 to 1.88 Å and 1 Fe at 2.09 Å", "spin_on_each_atom": {"HSE06": 0.049, "DD-PBE0": 0.048, "r²SCAN": 0.059, "PBEsol": 0.081, "PBEsol on the mesh": 0.083}, "spin_in_its_sphere_in_HSE06": {"s": 0.006, "p": 0.034}, "isotropic_a_MHz": {"HSE06": -13.1, "DD-PBE0": -13.0, "r²SCAN": -15.0, "PBEsol": -14.3, "PBEsol on the mesh": -14.1}, "core's_part_of_a_in_HSE06_MHz": 1.33, "axial_b_MHz": {"HSE06": -1.87, "DD-PBE0": -1.87, "r²SCAN": -2.0, "PBEsol": -2.21, "PBEsol on the mesh": -2.29}, "principal_values_in_HSE06_MHz": [-16.8, -12.1, -10.3], "axis_of_b_in_HSE06": "0.30 0.79 -0.54", "quadrupole_coupling_eQVzz/h_MHz": {"HSE06": -4.83, "DD-PBE0": -4.83, "r²SCAN": -4.62, "PBEsol": -4.47, "PBEsol on the mesh": -4.44}, "η_in_HSE06": 0.6}, {"nucleus": "¹⁷O", "count": 1, "place_Å": "-2.37 0.75 0.22", "from_the_nearest_atom_with_the_most_spin_Å": 1.99, "neighbours": "2 Ga at 1.81 Å and 1 Fe at 1.99 Å", "spin_on_each_atom": {"HSE06": 0.066, "DD-PBE0": 0.065, "r²SCAN": 0.079, "PBEsol": 0.099, "PBEsol on the mesh": 0.101}, "spin_in_its_sphere_in_HSE06": {"s": 0.006, "p": 0.035}, "isotropic_a_MHz": {"HSE06": -14.2, "DD-PBE0": -14.1, "r²SCAN": -17.7, "PBEsol": -16.7, "PBEsol on the mesh": -16.2}, "core's_part_of_a_in_HSE06_MHz": 1.4, "axial_b_MHz": {"HSE06": -1.12, "DD-PBE0": -1.13, "r²SCAN": -1.2, "PBEsol": -1.08, "PBEsol on the mesh": -1.12}, "principal_values_in_HSE06_MHz": [-16.4, -13.9, -12.2], "axis_of_b_in_HSE06": "0.99 0.02 0.16", "quadrupole_coupling_eQVzz/h_MHz": {"HSE06": 5.84, "DD-PBE0": 5.83, "r²SCAN": 5.7, "PBEsol": 5.65, "PBEsol on the mesh": 5.65}, "η_in_HSE06": 0.46}, {"nucleus": "¹⁷O", "count": 1, "place_Å": "1.59 0.79 1.40", "from_the_nearest_atom_with_the_most_spin_Å": 2.15, "neighbours": "3 Ga at 1.86 to 2.06 Å and 1 Fe at 2.15 Å", "spin_on_each_atom": {"HSE06": 0.05, "DD-PBE0": 0.05, "r²SCAN": 0.059, "PBEsol": 0.071, "PBEsol on the mesh": 0.072}, "spin_in_its_sphere_in_HSE06": {"s": 0.005, "p": 0.032}, "isotropic_a_MHz": {"HSE06": -11.0, "DD-PBE0": -11.0, "r²SCAN": -13.0, "PBEsol": -11.7, "PBEsol on the mesh": -11.2}, "core's_part_of_a_in_HSE06_MHz": 1.28, "axial_b_MHz": {"HSE06": -2.09, "DD-PBE0": -2.08, "r²SCAN": -2.42, "PBEsol": -2.67, "PBEsol on the mesh": -2.75}, "principal_values_in_HSE06_MHz": [-15.2, -9.11, -8.76], "axis_of_b_in_HSE06": "0.90 0.01 0.43", "quadrupole_coupling_eQVzz/h_MHz": {"HSE06": 3.65, "DD-PBE0": 3.67, "r²SCAN": 3.45, "PBEsol": 3.18, "PBEsol on the mesh": 3.13}, "η_in_HSE06": 0.82}, {"nucleus": "¹⁷O", "count": 1, "place_Å": "-0.53 -0.91 2.10", "from_the_nearest_atom_with_the_most_spin_Å": 2.25, "neighbours": "3 Ga at 1.83 to 2.03 Å and 1 Fe at 2.25 Å", "spin_on_each_atom": {"HSE06": 0.033, "DD-PBE0": 0.033, "r²SCAN": 0.038, "PBEsol": 0.048, "PBEsol on the mesh": 0.05}, "spin_in_its_sphere_in_HSE06": {"s": 0.005, "p": 0.023}, "isotropic_a_MHz": {"HSE06": -10.5, "DD-PBE0": -10.4, "r²SCAN": -11.9, "PBEsol": -11.6, "PBEsol on the mesh": -11.1}, "core's_part_of_a_in_HSE06_MHz": 0.86, "axial_b_MHz": {"HSE06": -1.78, "DD-PBE0": -1.78, "r²SCAN": -1.92, "PBEsol": -2.16, "PBEsol on the mesh": -2.22}, "principal_values_in_HSE06_MHz": [-14.0, -8.9, -8.44], "axis_of_b_in_HSE06": "-0.02 0.78 -0.63", "quadrupole_coupling_eQVzz/h_MHz": {"HSE06": 3.23, "DD-PBE0": 3.23, "r²SCAN": 3.07, "PBEsol": 2.84, "PBEsol on the mesh": 2.8}, "η_in_HSE06": 0.83}, {"nucleus": "¹⁷O", "count": 1, "place_Å": "-0.53 2.42 2.06", "from_the_nearest_atom_with_the_most_spin_Å": 2.11, "neighbours": "3 Ga at 1.84 to 2.03 Å and 1 Fe at 2.11 Å", "spin_on_each_atom": {"HSE06": 0.037, "DD-PBE0": 0.037, "r²SCAN": 0.042, "PBEsol": 0.053, "PBEsol on the mesh": 0.055}, "spin_in_its_sphere_in_HSE06": {"s": 0.004, "p": 0.024}, "isotropic_a_MHz": {"HSE06": -8.9, "DD-PBE0": -8.9, "r²SCAN": -9.61, "PBEsol": -8.1, "PBEsol on the mesh": -7.94}, "core's_part_of_a_in_HSE06_MHz": 1.0, "axial_b_MHz": {"HSE06": -1.89, "DD-PBE0": -1.89, "r²SCAN": -2.03, "PBEsol": -2.23, "PBEsol on the mesh": -2.27}, "principal_values_in_HSE06_MHz": [-12.7, -7.47, -6.55], "axis_of_b_in_HSE06": "0.01 0.78 0.63", "quadrupole_coupling_eQVzz/h_MHz": {"HSE06": -3.22, "DD-PBE0": -3.22, "r²SCAN": -3.1, "PBEsol": -3.0, "PBEsol on the mesh": -2.97}, "η_in_HSE06": 0.94}, {"nucleus": "⁶⁹Ga", "count": 1, "place_Å": "-3.29 -0.79 -0.05", "from_the_nearest_atom_with_the_most_spin_Å": 3.36, "neighbours": "4 O at 1.81 to 1.87 Å", "spin_on_each_atom": {"HSE06": 0.005, "DD-PBE0": 0.005, "r²SCAN": 0.006, "PBEsol": 0.007, "PBEsol on the mesh": 0.007}, "spin_in_its_sphere_in_HSE06": {"s": 0.002, "p": 0.002, "d": 0.001}, "isotropic_a_MHz": {"HSE06": 10.2, "DD-PBE0": 9.84, "r²SCAN": 14.0, "PBEsol": 14.7, "PBEsol on the mesh": 11.8}, "axial_b_MHz": {"HSE06": 0.64, "DD-PBE0": 0.63, "r²SCAN": 0.65, "PBEsol": 0.73, "PBEsol on the mesh": 0.76}, "principal_values_in_HSE06_MHz": [11.4, 9.78, 9.26], "axis_of_b_in_HSE06": "0.58 0.80 0.18", "quadrupole_coupling_eQVzz/h_MHz": {"HSE06": 19.5, "DD-PBE0": 19.6, "r²SCAN": 19.0, "PBEsol": 18.9, "PBEsol on the mesh": 18.9}, "η_in_HSE06": 0.13}], "agreement_between_methods": {"about": "Each is against HSE06. The overlap is 1 − Σ|s − s′|/Σ(|s| + |s′|) over all atoms, and is 1 where their spins are the same. The counts and the mean are over the shells above that have a principal value of 5 MHz or more in HSE06, and the mean is of the changes' sizes, in the principal value whose axis lies nearest to that of HSE06's largest. DD-PBE0 has nearly HSE06's share of exact exchange in this host, so their agreement is little test.", "DD-PBE0": {"overlap_of_the_atoms'_spins": 1.0, "shells_with_the_same_sign_of_a": "8 of 8", "same_strongest_shell": true, "mean_change_in_the_largest_principal_value_percent": 1}, "r²SCAN": {"overlap_of_the_atoms'_spins": 0.98, "shells_with_the_same_sign_of_a": "8 of 8", "same_strongest_shell": true, "mean_change_in_the_largest_principal_value_percent": 17}, "PBEsol": {"overlap_of_the_atoms'_spins": 0.96, "shells_with_the_same_sign_of_a": "8 of 8", "same_strongest_shell": true, "mean_change_in_the_largest_principal_value_percent": 15}}, "host_crystal": {"space_group": "C2/m", "primitive_cell_Å": ["0.0000 3.0398 0.0000", "-1.3888 0.0000 5.6410", "6.1283 -1.5199 0.0022"], "supercell_matrix": [[-2, -2, -1], [-4, 1, 0], [1, -1, -2]], "nearest_image_Å": 12.6}, "run_times": ["a rough start in PBEsol or PBEsol+U, an HSE06 relaxation, and the couplings in HSE06 and then in the three other methods, and in PBEsol on a mesh, in VASP (170 atoms): 23,683 s on 32 vCPUs (AMD EPYC)."]}